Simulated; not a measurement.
{"formula": "C20H26Cl4F2N8P4", "space_group": "P-1", "property": "orbital make-up of the electronic states", "method": {"name": "r²SCAN+rVV10, with Löwdin's projections of the states", "program": "our DFT code", "known_error": "In our tests on 61 crystals, our DFT code and VASP agreed within 0.05 eV on a centre and 1 point on a share nine times in ten, but another choice of orbitals often changes a share by 10 to 60% of itself, and typically moves a centre by 0.1 eV, or by 0.3 for an early metal's d and 0.7 for a metal's p."}, "notes": ["Our DFT code projects the states on free atoms' orbitals, made orthogonal by Löwdin's method, and our own script averages over energy, so counts and shares are approximate.", "A shell's centre is the mean energy of the middle 80% of its filled states, over all its element's atoms, and its marks are the means around their 10% and 90% points. Its count includes its share of the bonds, so a formally empty shell has one too.", "Energies are from the valence-band top, and states are counted down to −12 eV. A shell may have gaps between its marks, so its centre is a mean and needn't be a level. Weight in a distant band can pull a mark far out, and the centre too.", "The shares of the highest filled and the lowest empty state are means over any states that are degenerate with them. Those within 0.3 eV can differ, since a flatter band nearby can outweigh that state.", "The rest of the states lies in shells that aren't named, such as most elements' outer s, or in no orbital, as between the atoms.", "The remaining notes are on the crystal's structure and ground state.", "In a crystal of molecules, the gap in r²SCAN+rVV10 was typically 35 to 45% narrower than by G₀W₀ in our tests."], "caution": "Some of these results are doubtful; see the notes after them.", "structure": {"cell": {"a": 8.459, "b": 9.108, "c": 9.359, "alpha": 74.62, "beta": 71.58, "gamma": 87.51}, "sites": [["C", "2i", 0.0749, 0.2441, 0.264], ["C", "2i", 0.1223, 0.3805, 0.1205], ["C", "2i", 0.149, 0.9728, 0.3276], ["C", "2i", 0.1783, 0.4316, 0.5974], ["C", "2i", 0.2199, 0.4031, 0.7345], ["C", "2i", 0.2516, 0.5584, 0.4782], ["C", "2i", 0.3299, 0.5011, 0.7519], ["C", "2i", 0.361, 0.659, 0.4908], ["C", "2i", 0.3876, 0.4689, 0.8942], ["C", "2i", 0.3985, 0.63, 0.6295], ["H", "2i", 0.0601, 0.7781, 0.6885], ["H", "2i", 0.0197, 0.9295, 0.3826], ["H", "2i", 0.0351, 0.3867, 0.0543], ["H", "2i", 0.0926, 0.356, 0.583], ["H", "2i", 0.1206, 0.2639, 0.3556], ["H", "2i", 0.1213, 0.487, 0.1533], ["H", "2i", 0.1692, 0.301, 0.8271], ["H", "2i", 0.2002, -0.0132, 0.4177], ["H", "2i", 0.2194, 0.8877, 0.2736], ["H", "2i", 0.4186, 0.7551, 0.3929], ["H", "2i", 0.3917, 0.5754, 0.9263], ["H", "2i", 0.4844, 0.707, 0.6423], ["H", "2i", 0.4832, 0.5665, 0.1384], ["P", "2i", 0.3383, 0.1744, 0.0733], ["P", "2i", 0.3643, 0.9571, 0.8773], ["N", "2i", 0.1564, 0.1148, 0.2093], ["N", "2i", 0.2912, 0.3536, 0.0297], ["N", "2i", 0.3768, 0.1028, 0.9288], ["N", "2i", 0.4898, 0.155, 0.1452], ["Cl", "2i", 0.1485, 0.8315, 0.013], ["Cl", "2i", 0.3198, 0.023, 0.668], ["F", "2i", 0.2172, 0.5847, 0.3413]], "relaxed_in": "r²SCAN+rVV10", "starting_structure": "a measured one from the Crystallography Open Database"}, "values": {"filled_shells": {"C 2p": {"electrons_per_atom": 2.8, "centre_eV": -5.07, "lower_mark_eV": -9.0, "upper_mark_eV": -1.4}, "H 1s": {"electrons_per_atom": 0.7, "centre_eV": -5.43, "lower_mark_eV": -9.4, "upper_mark_eV": -2.2}, "P 3p": {"electrons_per_atom": 1.5, "centre_eV": -6.81, "lower_mark_eV": -10.1, "upper_mark_eV": -3.1}, "N 2p": {"electrons_per_atom": 4.0, "centre_eV": -3.79, "lower_mark_eV": -8.9, "upper_mark_eV": -0.4}, "Cl 3p": {"electrons_per_atom": 5.3, "centre_eV": -3.6, "lower_mark_eV": -6.6, "upper_mark_eV": -2.0}, "F 2p": {"electrons_per_atom": 5.2, "centre_eV": -5.99, "lower_mark_eV": -9.1, "upper_mark_eV": -3.3}}, "shares_within_0.3_eV_of_the_valence_band_top_percent": {"N 2p": 63, "C 2p": 18, "H 1s": 12, "Cl 3p": 2, "F 2p": 1, "P 3p": 1, "the rest": 4}, "shares_within_0.3_eV_of_the_conduction_band_bottom_percent": {"Cl 3p": 24, "C 2p": 19, "P 3p": 15, "N 2p": 4, "H 1s": 2, "the rest": 34}, "shares_of_the_highest_filled_state_percent": {"N 2p": 67, "C 2p": 15, "H 1s": 10, "Cl 3p": 3, "F 2p": 1, "P 3p": 1, "the rest": 4}, "shares_of_the_lowest_empty_state_percent": {"C 2p": 27, "Cl 3p": 21, "P 3p": 13, "N 2p": 3, "H 1s": 3, "the rest": 33}}, "ground_state": {"method": "r²SCAN+rVV10", "program": "our DFT code", "energy_above_hull_meV_per_atom": 226, "magnetic_order": "none"}, "notes_on_the_results": {"notes": ["What a shell has below the lowest energy that is counted, as in the 2s bands of N, O and F, is left out, so its count can be short. That limit may run through a band here, so the marks and centres of P 3p may depend on it.", "The remaining notes are on the crystal's structure and ground state.", "Its volume ends 5% smaller than in the measured structure from which it began. The calculation leaves out thermal and zero-point expansion."]}, "run_times": {"this_property": ["Our DFT code, r²SCAN+rVV10 single point with density of states (64 atoms, 3×3×3 k-mesh, 7×7×7 k-mesh for the density of states): 3.1 min on 16 vCPUs (AMD EPYC)."]}}